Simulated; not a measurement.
{"formula": "HgCdSe2", "space_group": "P3m1", "property": "band gap under pressure", "method": {"name": "r²SCAN+rVV10, from cells of slightly less and more volume with the shape and atoms relaxed, at 0 K", "program": "dft", "known_error": "In our tests of r²SCAN on nine mostly stiff crystals without moments, the gap's dE/d ln V was on average 1.0 eV from the measured one and its dE/dP 7 meV per GPa, though a soft crystal's error per GPa can be many times that."}, "caution": "Some of these results are doubtful; see the notes after them.", "structure": {"cell": {"a": 4.332, "c": 7.069}, "sites": [["Hg", "1a", 0, 0, 0], ["Cd", "1b", "1/3", "2/3", 0.4972], ["Se", "1a", 0, 0, 0.3769], ["Se", "1b", "1/3", "2/3", 0.8725]], "relaxed_in": "r²SCAN+rVV10", "starting_structure": "a calculated one from the Open Quantum Materials Database"}, "values": {"gap_slope_with_pressure_meV_per_GPa": 28.4, "gap_slope_with_log_volume_eV": -1.52, "least_direct_gap_slope_with_log_volume_eV": -1.52, "hydrostatic_bulk_modulus_GPa": 53.4}, "ground_state": {"method": "r²SCAN+rVV10", "program": "dft", "energy_above_hull_meV_per_atom": 18, "band_gap_eV": 0.1, "band_gap_with_spin_orbit_eV": 0.0, "magnetic_order": "none"}, "notes_on_the_results": {"notes": ["With 1% less and more volume (steps of 0.01 in ln V), and the shape and atoms relaxed, the pressure changes by +0.55 and −0.52 GPa, which is a bulk modulus of 53.4 GPa. Each 1% of volume changes a by 0.34% and c by 0.32%.", "The r²SCAN+rVV10 gap changes by +15 meV when squeezed and by −15 meV when stretched, so dE/d ln V is −1.52 eV and dE/dP is 28.4 meV per GPa.", "The gap stays direct, so the least direct gap has nearly the same slope.", "Spin–orbit coupling closes the gap in r²SCAN+rVV10, so these values, which leave it out, may be far off.", "The remaining notes are on the crystal's structure and ground state.", "In r²SCAN+rVV10, a gap as narrow as this crystal's is often half the real one, or less."]}, "run_times": {"this_property": ["r²SCAN+rVV10 relaxation in a fixed cell, 5 runs (4 atoms, 2,250 k-points): from 14 s (1 step) to 24 s (3 steps) on 16 vCPUs (AMD EPYC), summing to 88 s.", "r²SCAN+rVV10 single point with band energies, 3 runs (4 atoms): from 18 s (243 k-points, bands at 141 k-points) to 29 s (450 k-points, bands at 254 k-points) on 4 vCPUs (AMD EPYC), summing to 75 s.", "Together these used 28 vCPU-minutes."]}}